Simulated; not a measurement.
{"formula": "NaTcO4", "space_group": "I4_1/a", "property": "electric field gradients and quadrupole couplings", "method": {"name": "r²SCAN", "program": "dft", "known_error": "In our tests on 74 crystals, 83 quadrupole couplings of various elements lay typically 10% from the measured ones, and within 25% four times in five, though small ones can be far off."}, "notes": ["The gradients are for atoms at rest. Vzz is the tensor's principal value of largest size. A coupling is the size of eQVzz/h, for the isotope's tabulated quadrupole moment Q (Stone, IAEA, INDC(NDS)-0833, 2021).", "The remaining notes are on the crystal's structure and ground state.", "The gap in r²SCAN is typically 20 to 30% too narrow, by our tests."], "caution": "The crystal's structure or ground state is in some doubt; see the notes after the results.", "values": {"sites": {"Na": {"Vzz_1e21_V_per_m2": -0.41, "asymmetry": 0.0, "Vzz_axis": "along c", "isotope": "23Na", "quadrupole_coupling_size_MHz": 1.04, "highest_NQR_line_MHz": 0.52}, "Tc": {"Vzz_1e21_V_per_m2": 2.99, "asymmetry": 0.0, "isotope": "99Tc", "quadrupole_coupling_size_MHz": 9.34, "highest_NQR_line_MHz": 1.56}, "O": {"Vzz_1e21_V_per_m2": 4.03, "asymmetry": 0.26, "isotope": "17O", "quadrupole_coupling_size_MHz": 2.49, "highest_NQR_line_MHz": 0.738}}}, "structure": {"origin_choice": 2, "cell": {"a": 5.305, "c": 11.659}, "sites": [["Na", "4a", 0, 0.25, 0.125], ["Tc", "4b", 0, 0.25, 0.625], ["O", "16f", 0.133, 0.0177, 0.7078]], "relaxed_in": "r²SCAN", "starting_structure": "a calculated one from the Open Quantum Materials Database"}, "ground_state": {"method": "r²SCAN", "program": "dft", "energy_above_hull_meV_per_atom": 0, "magnetic_order": "none"}, "notes_on_the_results": {"notes": ["The remaining notes are on the crystal's structure and ground state.", "Learned potentials relaxed some other structures of this formula and put them higher, and DFT didn't calculate them, so one may still be lower."]}, "run_times": {"this_property": ["r²SCAN single point with electric field gradients (12 atoms, 245 k-points): 8 s on 4 vCPUs (AMD EPYC)."]}}